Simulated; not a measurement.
{"formula": "YOs4P12", "space_group": "Im-3", "property": "relaxed structure and formation energy", "method": {"name": "r²SCAN", "program": "our DFT code", "known_error": "On compounds other than oxides and halides in our tests, it missed measured formation enthalpies by 0.06 eV per atom and volumes by 1.6% on average. Its competing phases and elements may have used one too. Put on one zero, their energies agreed within 0.13 meV per atom in nine of ten, but about one magnetic run in fifty ended in another state."}, "notes": ["A learned potential took the relaxation's first steps, and DFT finished it. No distortion of lower symmetry was looked for, except any that an order of spins or orbitals brings, so the crystal may be unstable against one.", "The values with spin–orbit coupling rest on a further run, with no atom moved. All the others leave it out. In our tests on six compounds, our DFT code and VASP differed by 0.01 eV per atom on average in the coupling's effect on the formation energy.", "The hull is built from a list of measured and predicted phases of these elements, in the same method. Most of those were relaxed by a learned potential and then loosely by DFT, which in a few left the potential's cell as it was.", "In our tests the cohesive energies of 22 transition metals missed by 0.4 eV per atom on average, and a compound carries its elements' errors in proportion.", "The states at the Fermi level are averaged over about 0.1 eV.", "Our list of phases has no other structure of this formula, so none was compared."], "values": {"formation_energy_eV_per_atom": -0.659, "energy_above_hull_meV_per_atom": 48, "cohesive_energy_eV_per_atom": 5.2, "band_gap_eV": 0.0, "states_at_fermi_level_per_eV_per_atom": 0.26, "unenhanced_sommerfeld_coefficient_mJ_per_K2_per_mol_of_atoms": 0.62, "density_g_per_cm3": 7.69, "volume_Å3_per_atom": 15.51, "magnetic_order": "none", "formation_energy_with_spin_orbit_eV_per_atom": -0.648, "band_gap_with_spin_orbit_eV": 0.0, "states_at_fermi_level_with_spin_orbit_per_eV_per_atom": 0.29, "dimensions_of_bonding": 3, "is_polar": false, "nearest_neighbours_Å": {"P–P": 2.3, "Os–P": 2.36, "Y–P": 3.1}, "neighbours": {"Y": "12 P at 3.10 Å", "Os": "6 P at 2.36 Å [OsP₆ octahedron, angles 83 to 97°]", "P": "2 P at 2.30 and 2.32 Å, 2 Os at 2.36 Å and 1 Y at 3.10 Å"}, "shortest_distances_of_other_pairs_Å": {"Y–Os": 3.5}, "lowest_mixture_of_other_formulas": [{"formula": "OsP3", "space_group": "P-1", "share_of_atoms": 0.706, "formation_energy_eV_per_atom": -0.538, "structure_is_by_analogy": true}, {"formula": "OsP2", "space_group": "Pnnm", "share_of_atoms": 0.176, "formation_energy_eV_per_atom": -0.607, "structure_is_from": "the Materials Project"}, {"formula": "YP", "space_group": "Fm-3m", "share_of_atoms": 0.118, "formation_energy_eV_per_atom": -1.872, "structure_is_from": "the Materials Project"}], "energy_above_that_mixture_meV_per_atom": 48}, "measured": ["Measured: band gap 0 eV (filled skutterudite, a metal, no gap)."], "structure": {"cell": {"a": 8.08}, "sites": [["Y", "2a", 0, 0, 0], ["Os", "8c", 0.25, 0.25, 0.25], ["P", "24g", 0, 0.1423, 0.3564]], "relaxed_in": "r²SCAN", "before_relaxation": {"source": "a calculated one from the Materials Cloud three-dimensional crystals database, as copied in the data set Massive Atomic Diversity", "space_group": "Im-3", "cell": {"a": 8.041}, "sites": [["Y", "2a", 0, 0, 0], ["Os", "8c", 0.25, 0.25, 0.25], ["P", "24g", 0, 0.1432, 0.3562]]}}, "notes_on_the_results": {"notes": ["The formation energy is relative to hcp Y (ferromagnetic in r²SCAN, unlike the real metal; the moments lower it by about 40 meV per atom), hcp Os and black P (measured enthalpies usually start from red P or else from white P, which lies higher).", "The relaxed crystal is itself among the listed phases, one built by analogy with a form of CeOs₄P₁₂.", "No moments survive from a start with parallel spins."]}, "run_times": {"relaxation_and_ground_state": ["Our DFT code, r²SCAN single point, 4 runs (17 atoms): from 8 s (5×5×5 k-mesh, light settings) to 13 s (7×7×7 k-mesh) on 4 vCPUs (AMD EPYC), summing to 44 s.", "Our DFT code, r²SCAN relaxation (17 atoms, 6×6×6 k-mesh, 4 steps): 8 s on 16 vCPUs (AMD EPYC).", "Our DFT code, r²SCAN single point with band energies (17 atoms, 6×6×6 k-mesh, bands at 57 k-points): 9 s on 16 vCPUs (AMD EPYC).", "Our DFT code, r²SCAN single point with density of states (17 atoms, 5×5×5 k-mesh, 10×10×10 k-mesh for the density of states): 9 s on 16 vCPUs (AMD EPYC).", "Our DFT code, r²SCAN+SOC single point with density of states (17 atoms, 5×5×5 k-mesh, 10×10×10 k-mesh for the density of states): 21 s on 16 vCPUs (AMD EPYC).", "Together these used 15 vCPU-minutes."]}}